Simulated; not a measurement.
{"formula": "MgCuAs", "space_group": "P4/nmm", "property": "spin–orbit splittings at the band edges", "method": {"name": "r²SCAN with spin–orbit coupling", "program": "dft", "known_error": "In our tests on 11 semiconductors with no atom heavier than tellurium, r²SCAN's split-off energies were typically 5% under the measured ones (in Carrier and Wei, arXiv:cond-mat/0403409), while its gaps are usually too narrow, and its spin splittings have had only one test against measurement (Sakano et al., arXiv:1205.3005)."}, "notes": ["The bands, and so the gap, were made self-consistent with spin–orbit coupling, with no atom moved.", "The crystal has an inversion, which with time reversal keeps every level twofold, so no band's spins are split.", "The remaining notes are on the crystal's structure and ground state.", "A real form can lie above another if it is made at high pressure or temperature. DFT can also misrank two forms, as r²SCAN puts rutile above anatase, and hcp Co above bcc."], "caution": "Some of these results are doubtful; see the notes after them.", "values": {"r²SCAN_gap_without_the_coupling_eV": 0.12, "r²SCAN_gap_with_the_coupling_eV": 0.06, "valence_top_at": "Γ", "conduction_bottom_at": "Γ", "valence_spin_splitting_meV": 0, "valence_spin_splitting_coefficient_α_eV_Å": 0, "conduction_spin_splitting_meV": 0, "conduction_spin_splitting_coefficient_α_eV_Å": 0}, "structure": {"origin_choice": 2, "cell": {"a": 3.961, "c": 6.265}, "sites": [["Mg", "2c", 0.25, 0.25, 0.321], ["Cu", "2a", 0.75, 0.25, 0], ["As", "2c", 0.25, 0.25, 0.7466]], "relaxed_in": "r²SCAN", "starting_structure": "a calculated one from the Materials Project"}, "ground_state": {"method": "r²SCAN", "program": "dft", "energy_above_hull_meV_per_atom": 22, "magnetic_order": "none"}, "notes_on_the_results": {"notes": ["In so narrow a gap the coupling may have inverted the bands, which this calculation doesn't check.", "Without the coupling, neither edge is a threefold level that lies clear of the other bands, so no split-off energy is given.", "The remaining notes are on the crystal's structure and ground state.", "Another structure of this formula, in space group Pnma, lies 7 meV per atom below the crystal.", "In r²SCAN, a gap as narrow as this crystal's is often half the real one, or less."]}, "run_times": {"this_property": ["r²SCAN+SOC single point with band energies (6 atoms, 150 k-points, with a search for the band edges): 57 s on 16 vCPUs (Intel Xeon)."]}}